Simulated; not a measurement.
{"formula": "CrB4", "space_group": "Pnnm", "property": "dilute substitutional solute", "of": {"solute": "Cu"}, "method": {"name": "r²SCAN supercell, relaxed in a fixed cell and corrected for its strain", "program": "dft", "known_error": "In pure non-magnetic metals, plain r²SCAN missed 22 measured heats of solution by 0.13 eV on average and up to 0.5, 32 changes of volume by 0.6 Å³ and up to 3.8, with transition metals' the worst, and 18 bindings with a vacancy by 0.07 eV and up to 0.2, and all three heats at saturation were 0.3 to 0.7 eV too high; no compound was checked."}, "notes": ["One atom of Cu took the place of one of Cr or B in a supercell of 80 atoms that repeats every 9.2 Å, and the atoms were relaxed in the fixed cell. Each of three unlike sites was calculated.", "An element's sites are numbered in the order in which the structure lists them."], "structure": {"cell": {"a": 4.705, "b": 5.445, "c": 2.846}, "sites": [["Cr", "2a", 0, 0, 0], ["B", "4g", 0.1632, 0.3684, 0], ["B", "4g", 0.2257, 0.6804, 0]], "relaxed_in": "r²SCAN", "starting_structure": "a calculated one from the Materials Project"}, "values": {"replaces": "Cr", "heat_of_solution_from_its_element_eV": 2.77, "chemical_potential_of_the_replaced_atom_for_that_heat_from_its_element_eV": -1.36, "heat_of_solution_at_saturation_eV": 2.77, "change_of_volume_Å3_per_solute_atom": 1.5}, "ground_state": {"method": "r²SCAN", "program": "dft", "energy_above_hull_meV_per_atom": 0, "magnetic_order": "none"}, "notes_on_the_results": {"notes": ["Its heat of solution on Cr is 2.77 eV, counted from fcc Cu (space group Fm-3m). That is for the growth of the host that favours the solute most, with a chemical potential, counted from the element at 0 K, of −1.36 eV for Cr, in equilibrium with elemental B. The heat would be 3.06 eV on B1 and 3.46 eV on B2, in the growth that favours each. So those differences needn't be site preferences. The Cu prefers the site of Cr to that of B1 by 0.45 eV where the host is grown poorest in Cr, and the site of B1 to that of Cr by 0.31 eV where it is poorest in B. None of the compounds of Cu that were calculated would form first in that growth, so the heat at saturation is the same. The higher the heat at saturation, the less dissolves.", "With the Cu on Cr, relaxing moves the nearest atoms: 12 B by 0.04 Å outwards on average. The Cu stays on the site, and as nearest neighbours has 12 B at 2.04 to 2.29 Å. By the cell's stress and the host's bulk modulus, each atom of Cu would swell the crystal by 1.5 Å³, or 20% of a mean atom's volume. The Cu has next to no moment.", "On B1 the Cu would change the volume by +7.7 Å³, and has 5 B at 1.85 to 2.06 Å. On B2 it would change the volume by +8.8 Å³, and has 4 B at 1.87 to 2.02 Å and 1 Cr at 2.19 Å.", "No site between the atoms was calculated. Each cell was relaxed again after the Cu had been pushed 0.3 Å off its place, so that no symmetry could hold it. That gained no more than 0.02 eV. A lower form may still have been missed. Zero-point motion and the entropy of vibrations are left out."]}, "run_times": {"this_property": ["Choice of a supercell: 1 s on 16 vCPUs (Intel Xeon).", "r²SCAN single point, 9 runs: from 7 s (10 atoms, 2,048 k-points) to 2.9 min (80 atoms, 256 k-points) on 16 vCPUs (AMD EPYC), summing to 10 min.", "r²SCAN relaxation in a fixed cell, 9 runs (80 atoms, 3×3×3 k-mesh): from 21 s (5 steps) to 62 s (6 steps) on 16 vCPUs (AMD EPYC), summing to 6.7 min.", "Together these used 4.6 vCPU-hours.", "Its runs, timed or not, include those on the perfect crystal, but not any shared ones behind its elements' energies and its competing phases."]}}